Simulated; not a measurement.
{"formula": "Ti3Ir2Pt", "space_group": "P4/mmm", "property": "electric field gradients and quadrupole couplings", "method": {"name": "r²SCAN", "program": "dft", "known_error": "These runs use the DFT code's usual PAW data, as the ground state did."}, "notes": ["The gradients are for atoms at rest. Vzz is the tensor's principal value of largest size. A coupling is the size of eQVzz/h, for the isotope's tabulated quadrupole moment Q (Stone, IAEA, INDC(NDS)-0833, 2021). A site's number counts its element's sites in the structure's order.", "Spin–orbit coupling is left out, which can move the gradients at and beside Ir and Pt. In our tests it moved some heavy elements' by next to nothing, and Bi's in Bi₂Se₃ by over half.", "The gradients are those of the magnetic state, whose order, uneven filling of the orbitals or slight distortion can give a site a gradient or an asymmetry that the structure's symmetry forbids. Where it makes a site's atoms differ, the largest is given. An NQR line leaves out the hyperfine field of that order, which would split it.", "The remaining notes are on the crystal's structure and ground state.", "r²SCAN can give a metal moments that are too large, or that the real one lacks, and can choose the wrong order."], "caution": "Some of these results are doubtful; see the notes after them.", "values": {"sites": {"Ti1": {"Vzz_1e21_V_per_m2": 0.35, "asymmetry": 0.0, "isotope": "49Ti", "quadrupole_coupling_size_MHz": 2.11, "highest_NQR_line_MHz": 0.452}, "Ti2": {"Vzz_1e21_V_per_m2": 0.18, "asymmetry": 0.0, "isotope": "49Ti", "quadrupole_coupling_size_MHz": 1.06, "highest_NQR_line_MHz": 0.228}, "Ir": {"Vzz_1e21_V_per_m2": 10.1, "asymmetry": 0.0, "Vzz_axis": "along c", "isotope": "191Ir", "quadrupole_coupling_size_MHz": 199, "highest_NQR_line_MHz": 99.5}, "Pt": {"Vzz_1e21_V_per_m2": null}}}, "structure": {"cell": {"a": 2.893, "c": 10.818}, "sites": [["Ti", "1a", 0, 0, 0], ["Ti", "2g", 0, 0, 0.3235], ["Ir", "2h", 0.5, 0.5, 0.1577], ["Pt", "1d", 0.5, 0.5, 0.5]], "relaxed_in": "r²SCAN", "starting_structure": "a calculated one from the Alexandria database"}, "ground_state": {"method": "r²SCAN", "program": "dft", "energy_above_hull_meV_per_atom": 24, "magnetic_order": "antiferromagnetic", "kind_of_order_is_decided_in_this_method": false}, "notes_on_the_results": {"notes": ["In 10²¹ V/m², Vzz comes out as −2.41 (asymmetry 0.00) at Pt. That isn't given as a value, since it changes much with the k-points.", "By Löwdin's projections in the DFT code, Ir's d orbitals hold 7.98 electrons, and dxy + dx²−y² − (dxz + dyz)/2 − dz² is −0.05, with z along the axis of Vzz. These counts move charge from anions to cations, so they compare only between sites with like neighbours, and to about 0.03 electron. A positive imbalance makes Vzz more positive, but uneven p orbitals, which aren't counted, often outweigh it.", "The gradient at Ir is less sure than the known error says.", "At Ti1 and Ti2, a coarser mesh of k-points may change the gradient by up to a quarter, or by 0.04 × 10²¹ V/m² where it is small.", "The remaining notes are on the crystal's structure and ground state.", "The magnetic order is undecided, since the lowest states are too close to rank with confidence."]}, "run_times": {"this_property": ["r²SCAN single point with electric field gradients (12 atoms, 968 k-points, spin-polarised): 7.2 min on 4 vCPUs (Intel Xeon).", "r²SCAN single point with electric field gradients on a coarser k-mesh as a check (12 atoms, 576 k-points, spin-polarised): 3.9 min on 4 vCPUs (Intel Xeon).", "r²SCAN single point (12 atoms, 576 k-points, spin-polarised): 18 s on 16 vCPUs (AMD EPYC).", "Together these used 49 vCPU-minutes."]}}